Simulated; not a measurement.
{"material": "Fe(110) on LiNbO₃(11−20) (lithium niobate structure)", "family": "metal films on oxides and halides", "design": {"metal": "Fe(110)", "substrate": "LiNbO3(11-20)"}, "interface": "Fe(110) on LiNbO₃(11−20) (lithium niobate structure)", "metal_structure": "bcc", "model": "A clean film on a clean face, at 0 K. It is strained to a common cell with at least six of its atoms to a layer, and never to a smaller one or a multiple of that, even where the two lattices match, so it usually meets the face at many different sites. The work of adhesion is the work to part them, or twice the metal's surface energy if that is less. The contact angle follows from it by the Young–Dupré equation.", "method": "r²SCAN+rVV10 with PAW at 450 eV, in the DFT code. The learned potential PET-MAD searched for the face's reconstruction and the film's placing, and DFT relaxed the lowest that it found, with the ceramic's lower half held and the film's outer layers rigid. There is no dipole correction. Each material's crystal and surface energy, and an insulator's band edges, were calculated once beforehand, and aren't among this design's timed runs.", "check_against_measurements": {"summary": "The work of adhesion was compared with published wetting, mostly read at second hand (Harding 1970, Ogino 1973, Li 1992, Gladkikh 2015, and others). Nearly all is of liquid drops, whose works were divided by 0.78, the median ratio of the liquids' measured tensions to the calculated surface energies. On 46 pairs, changes were 0.73 J/m² off, against 0.84 for predicting none, but changes of substrate alone were no better than predicting none, and Fe, Co and Ni on silica came out about 1 J/m² too low. So the least change is supported only for a change of metal. A single contact angle, fitted to all pairs, does better, at 0.60. Pairs that reacted in the laboratory were left out, though some are allowed here, such as Ti on MgO. The angle was not scored, and the height and the barrier are unchecked. Three pairs that were found later, on Y₂O₃ and BaTiO₃, were missed by 0.4 to 0.6 J/m², and leave those figures nearly as they are. Only 16 of the listed crystals were compared, so the rest are unchecked, as are films of Sb, Bi and compounds.", "properties": {"work of adhesion": {"bar": "missed, with an error in a change of 0.73 J/m² where at most 0.45 was allowed, and 73% of signs right where 80% were needed", "least_change_taken_as_resolved": "0.8 J/m²"}}, "failed": {"a work of adhesion's change between two substrates": "an error in a change of 0.68 J/m², against a bar of 0.45 and 0.60 for predicting no change"}}, "warnings": ["A barrier below about 1 eV may be no barrier at all, since r²SCAN's Fermi level stops near its own conduction edge, which lies up to 0.8 eV below HSE06's.", "PET-MAD has no spin and distorts iron films, so this placing is little better than random. A defect left in the film can lower the work by about 0.25 J/m².", "The pair was screened for reactions by a potential with no spin, which can miss this metal's.", "There is no Hubbard U, and no spin unless the metal is a magnet, so electrons that pass to the oxide's cations are poorly described."], "work_of_adhesion_J_per_m2": 1.86, "work_to_part_J_per_m2": 1.86, "work_to_part_before_sides_relax_J_per_m2": 3.55, "work_to_part_by_PET_MAD_J_per_m2": 1.84, "given_back_as_sides_relax_J_per_m2": {"film": 0.07, "ceramic": 1.62}, "contact_angle_degrees": 110, "metal_surface_energy_J_per_m2": 2.84, "ceramic_surface_energy_mean_of_both_faces_J_per_m2": 1.41, "first_layer_above_highest_ceramic_atom_angstrom": 1.35, "first_layer_to_nearest_ceramic_atom": {"Fe–O": {"least_angstrom": 1.96, "mean_angstrom": 2.06, "film_atoms": 14, "film_atoms_near_the_least": 14, "near_means_within_angstrom": 0.35}, "Fe–Li": {"least_angstrom": 2.65, "mean_angstrom": 3.18, "film_atoms": 14, "film_atoms_near_the_least": 6, "near_means_within_angstrom": 0.35}, "Fe–Nb": {"least_angstrom": 2.51, "mean_angstrom": 3.05, "film_atoms": 14, "film_atoms_near_the_least": 6, "near_means_within_angstrom": 0.35}}, "in_the_top_angstrom_of_a_cell_of_the_bare_face": "3 O, 2 Li and 2 Nb", "area_angstrom2": 81.8, "film_principal_strains": [0.0238, -0.01], "angle_as_laid_between_film_shortest_in_plane_bond_and_face_shortest_repeat_degrees": 12.5, "k_mesh": [4, 3, 1], "electron_barrier_with_HSE06_edges_eV": 0.96, "ceramic_HSE06_gap_on_its_mesh_eV": 5.07, "barrier_range_over_the_middle_atoms_eV": 0.98, "barrier_definition": "The bulk's HSE06 conduction edge, lined up on the electrostatic potential at the slab's middle atoms, less the slab's r²SCAN+rVV10 Fermi level. The range is the span of those atoms' line-ups. That span is between single sites of a thin, relaxed slab, and isn't the mean's error. In 173 test designs the innermost atoms alone moved the mean by at most about 0.25 eV.", "bulk_HSE06_and_r2SCAN_edges_seconds_on_16_CPUs": 8, "crystals": ["LiNbO₃ is indexed in R3c, with a = 5.114 Å, c = 13.845 Å, as DFT relaxed it. It started from the Crystallography Open Database's entry 2101175, which PET-MAD relaxed first."], "structure_relaxed_by_PET_MAD": {"cell_angstrom": [[-7.495, 0.0, 0.0], [-1.03, -10.909, 0.0], [0.0, 0.0, 27.591]], "elements": ["O", "O", "O", "O", "O", "O", "Li", "Li", "Li", "Li", "Nb", "Nb", "Nb", "Nb", "O", "O", "O", "O", "O", "O", "O", "O", "O", "O", "O", "O", "Li", "Li", "Li", "Li", "Nb", "Nb", "Nb", "Nb", "O", "O", "O", "O", "O", "O", "O", "O", "O", "O", "O", "O", "Li", "Li", "Li", "Li", "Nb", "Nb", "Nb", "Nb", "O", "O", "O", "O", "O", "O", "O", "O", "O", "O", "O", "O", "Li", "Li", "Li", "Li", "Nb", "Nb", "Nb", "Nb", "O", "O", "O", "O", "O", "O", "Fe", "Fe", "Fe", "Fe", "Fe", "Fe", "Fe", "Fe", "Fe", "Fe", "Fe", "Fe", "Fe", "Fe", "Fe", "Fe", "Fe", "Fe", "Fe", "Fe", "Fe", "Fe", "Fe", "Fe", "Fe", "Fe", "Fe", "Fe", "Fe", "Fe", "Fe", "Fe", "Fe", "Fe", "Fe", "Fe", "Fe", "Fe", "Fe", "Fe", "Fe", "Fe", "Fe", "Fe", "Fe", "Fe", "Fe", "Fe", "Fe", "Fe", "Fe", "Fe", "Fe", "Fe", "Fe", "Fe"], "positions_angstrom": [[-5.148, -4.038, 5.5], [-5.663, -9.493, 5.5], [-1.636, -0.36, 5.59], [-2.151, -5.815, 5.59], [-7.332, -2.372, 5.725], [-7.847, -7.826, 5.725], [-7.872, -4.988, 6.167], [-8.387, -10.443, 6.167], [-4.017, -5.349, 6.216], [-4.532, -10.804, 6.216], [-1.603, -1.906, 6.498], [-2.118, -7.36, 6.498], [-5.532, -2.584, 6.416], [-6.047, -8.039, 6.416], [-3.589, -1.994, 6.51], [-4.104, -7.449, 6.51], [-5.825, -0.501, 7.259], [-6.34, -5.956, 7.259], [-1.396, -3.874, 7.388], [-1.911, -9.328, 7.388], [-1.102, -1.205, 8.132], [-1.617, -6.659, 8.132], [-5.934, -3.222, 8.112], [-6.449, -8.677, 8.112], [-3.88, -4.878, 8.302], [-4.396, -10.332, 8.302], [-4.112, -2.791, 9.195], [-4.627, -8.245, 9.195], [-7.661, -2.682, 9.07], [-8.176, -8.136, 9.07], [-5.894, -5.2, 8.887], [-6.409, -10.655, 8.887], [-2.092, -4.782, 8.903], [-2.608, -10.237, 8.903], [-7.602, -4.854, 9.646], [-8.118, -10.308, 9.646], [-2.247, -3.182, 9.888], [-2.762, -8.636, 9.888], [-4.833, -1.161, 9.973], [-5.348, -6.616, 9.973], [-5.105, -3.886, 10.55], [-5.637, -9.307, 10.588], [-1.91, -0.422, 10.668], [-2.518, -5.887, 10.664], [-7.349, -2.177, 10.92], [-7.9, -7.614, 10.93], [-7.938, -5.202, 11.638], [-8.586, -10.769, 11.473], [-4.26, -5.356, 11.52], [-3.667, 0.045, 11.397], [-1.842, -2.189, 11.572], [-2.362, -7.529, 11.59], [-5.588, -2.381, 11.531], [-6.127, -7.752, 11.513], [-3.627, -2.011, 12.145], [-4.136, -7.584, 12.18], [-5.908, -0.49, 12.5], [-6.246, -5.978, 12.528], [-1.401, -3.744, 12.623], [-1.893, -9.178, 12.805], [-1.158, -1.145, 13.207], [-1.703, -6.509, 13.203], [-5.837, -3.158, 13.236], [-6.529, -8.631, 13.25], [-3.827, -4.787, 13.389], [-4.439, -10.341, 13.394], [-4.008, -2.61, 13.903], [-4.579, -8.145, 13.888], [-7.61, -2.714, 13.894], [-8.166, -7.865, 14.014], [-5.597, -5.056, 14.155], [-6.302, -10.429, 13.947], [-2.05, -4.919, 14.317], [-2.588, -10.446, 14.1], [-7.503, -4.605, 14.58], [-8.16, -10.474, 14.878], [-2.499, -2.961, 15.067], [-3.428, -8.804, 15.26], [-4.674, -1.192, 15.106], [-5.574, -6.985, 15.104], [-11.104, -18.469, 16.375], [-10.035, -16.413, 16.704], [-9.732, -13.864, 16.452], [-8.457, -11.58, 16.535], [-9.024, -20.137, 16.383], [-7.934, -17.785, 16.56], [-7.842, -15.317, 16.325], [-6.418, -13.185, 16.57], [-6.014, -10.786, 16.464], [-5.988, -19.312, 16.432], [-5.647, -16.848, 16.333], [-11.921, -14.825, 16.502], [-11.602, -12.318, 16.23], [-11.522, -21.005, 16.586], [-12.008, -19.38, 18.326], [-11.621, -16.978, 18.21], [-10.466, -14.74, 18.339], [-10.051, -12.296, 18.174], [-9.948, -20.965, 18.292], [-9.538, -18.532, 18.142], [-8.41, -16.286, 18.305], [-8.07, -13.847, 18.154], [-6.98, -11.632, 18.33], [-7.497, -20.092, 18.185], [-6.465, -17.837, 18.307], [-6.105, -15.355, 18.116], [-4.891, -13.186, 18.283], [-4.516, -10.812, 18.223], [-10.938, -18.374, 20.072], [-10.182, -16.036, 20.072], [-9.426, -13.699, 20.072], [-8.67, -11.361, 20.072], [-8.944, -19.933, 20.072], [-8.188, -17.595, 20.072], [-7.432, -15.257, 20.072], [-6.675, -12.92, 20.072], [-5.919, -10.582, 20.072], [-6.193, -19.153, 20.072], [-5.437, -16.816, 20.072], [-12.176, -14.478, 20.072], [-11.42, -12.14, 20.072], [-11.694, -20.712, 20.072], [-12.313, -18.764, 22.091], [-11.557, -16.426, 22.091], [-10.801, -14.088, 22.091], [-10.045, -11.751, 22.091], [-10.319, -20.322, 22.091], [-9.563, -17.984, 22.091], [-8.807, -15.647, 22.091], [-8.051, -13.309, 22.091], [-7.294, -10.972, 22.091], [-7.569, -19.543, 22.091], [-6.812, -17.205, 22.091], [-6.056, -14.868, 22.091], [-5.3, -12.53, 22.091], [-4.544, -10.192, 22.091]]}, "structure_relaxed_by_DFT": {"cell_angstrom": [[-7.495, 0.0, 0.0], [-1.03, -10.909, 0.0], [0.0, 0.0, 27.591]], "elements": ["O", "O", "O", "O", "O", "O", "Li", "Li", "Li", "Li", "Nb", "Nb", "Nb", "Nb", "O", "O", "O", "O", "O", "O", "O", "O", "O", "O", "O", "O", "Li", "Li", "Li", "Li", "Nb", "Nb", "Nb", "Nb", "O", "O", "O", "O", "O", "O", "O", "O", "O", "O", "O", "O", "Li", "Li", "Li", "Li", "Nb", "Nb", "Nb", "Nb", "O", "O", "O", "O", "O", "O", "O", "O", "O", "O", "O", "O", "Li", "Li", "Li", "Li", "Nb", "Nb", "Nb", "Nb", "O", "O", "O", "O", "O", "O", "Fe", "Fe", "Fe", "Fe", "Fe", "Fe", "Fe", "Fe", "Fe", "Fe", "Fe", "Fe", "Fe", "Fe", "Fe", "Fe", "Fe", "Fe", "Fe", "Fe", "Fe", "Fe", "Fe", "Fe", "Fe", "Fe", "Fe", "Fe", "Fe", "Fe", "Fe", "Fe", "Fe", "Fe", "Fe", "Fe", "Fe", "Fe", "Fe", "Fe", "Fe", "Fe", "Fe", "Fe", "Fe", "Fe", "Fe", "Fe", "Fe", "Fe", "Fe", "Fe", "Fe", "Fe", "Fe", "Fe"], "positions_angstrom": [[-5.148, -4.038, 5.5], [-5.663, -9.493, 5.5], [-1.636, -0.36, 5.59], [-2.151, -5.815, 5.59], [-7.332, -2.372, 5.725], [-7.847, -7.826, 5.725], [-7.872, -4.988, 6.167], [-8.387, -10.443, 6.167], [-4.017, -5.349, 6.216], [-4.532, -10.804, 6.216], [-1.603, -1.906, 6.498], [-2.118, -7.36, 6.498], [-5.532, -2.584, 6.416], [-6.047, -8.039, 6.416], [-3.589, -1.994, 6.51], [-4.104, -7.449, 6.51], [-5.825, -0.501, 7.259], [-6.34, -5.956, 7.259], [-1.396, -3.874, 7.388], [-1.911, -9.328, 7.388], [-1.102, -1.205, 8.132], [-1.617, -6.659, 8.132], [-5.934, -3.222, 8.112], [-6.449, -8.677, 8.112], [-3.88, -4.878, 8.302], [-4.396, -10.332, 8.302], [-4.112, -2.791, 9.195], [-4.627, -8.245, 9.195], [-7.661, -2.682, 9.07], [-8.176, -8.136, 9.07], [-5.894, -5.2, 8.887], [-6.409, -10.655, 8.887], [-2.092, -4.782, 8.903], [-2.608, -10.237, 8.903], [-7.602, -4.854, 9.646], [-8.118, -10.308, 9.646], [-2.247, -3.182, 9.888], [-2.762, -8.636, 9.888], [-4.833, -1.161, 9.973], [-5.348, -6.616, 9.973], [-5.106, -3.906, 10.53], [-5.645, -9.304, 10.558], [-1.924, -0.434, 10.626], [-2.509, -5.87, 10.613], [-7.358, -2.216, 10.888], [-7.884, -7.598, 10.892], [-7.959, -5.231, 11.663], [-8.607, -10.719, 11.494], [-4.275, -5.383, 11.507], [-3.664, 0.081, 11.344], [-1.842, -2.162, 11.595], [-2.334, -7.518, 11.589], [-5.621, -2.429, 11.546], [-6.128, -7.746, 11.546], [-3.641, -2.066, 12.154], [-4.132, -7.537, 12.148], [-5.886, -0.488, 12.372], [-6.343, -6.002, 12.568], [-1.346, -3.739, 12.638], [-1.828, -9.15, 12.699], [-1.115, -1.093, 13.117], [-1.675, -6.472, 13.125], [-5.957, -3.205, 13.224], [-6.469, -8.657, 13.235], [-3.898, -4.792, 13.355], [-4.377, -10.348, 13.352], [-4.025, -2.589, 13.952], [-4.494, -8.138, 13.876], [-7.685, -2.671, 13.872], [-8.142, -7.889, 13.885], [-5.623, -5.108, 14.227], [-6.232, -10.533, 13.844], [-2.132, -4.856, 14.228], [-2.505, -10.375, 14.117], [-7.62, -4.696, 14.993], [-8.038, -10.377, 14.81], [-2.461, -2.984, 15.047], [-3.178, -8.72, 15.15], [-4.773, -1.119, 15.032], [-5.367, -6.925, 15.06], [-10.651, -18.634, 16.468], [-9.916, -16.374, 16.55], [-9.31, -13.913, 16.481], [-8.593, -11.562, 16.457], [-8.652, -20.201, 16.468], [-7.929, -17.869, 16.46], [-7.311, -15.388, 16.578], [-6.581, -13.125, 16.472], [-5.631, -10.806, 16.606], [-5.969, -19.411, 16.46], [-5.221, -16.999, 16.471], [-12.034, -14.771, 16.503], [-11.23, -12.384, 16.415], [-11.583, -20.998, 16.592], [-12.111, -18.987, 18.51], [-11.366, -16.663, 18.506], [-10.624, -14.326, 18.512], [-9.878, -11.976, 18.5], [-10.115, -20.545, 18.514], [-9.345, -18.221, 18.5], [-8.624, -15.881, 18.556], [-7.89, -13.533, 18.507], [-7.14, -11.202, 18.503], [-7.357, -19.776, 18.504], [-6.614, -17.426, 18.502], [-5.864, -15.09, 18.521], [-5.128, -12.763, 18.494], [-4.357, -10.423, 18.57], [-10.757, -18.593, 20.525], [-10.0, -16.256, 20.525], [-9.244, -13.918, 20.525], [-8.488, -11.58, 20.525], [-8.762, -20.152, 20.525], [-8.006, -17.814, 20.525], [-7.25, -15.476, 20.525], [-6.494, -13.139, 20.525], [-5.738, -10.801, 20.525], [-6.012, -19.372, 20.525], [-5.256, -17.035, 20.525], [-11.995, -14.697, 20.525], [-11.239, -12.359, 20.525], [-11.513, -20.931, 20.525], [-12.132, -18.983, 22.544], [-11.376, -16.645, 22.544], [-10.62, -14.307, 22.544], [-9.863, -11.97, 22.544], [-10.138, -20.541, 22.544], [-9.381, -18.204, 22.544], [-8.625, -15.866, 22.544], [-7.869, -13.528, 22.544], [-7.113, -11.19, 22.544], [-7.387, -19.762, 22.544], [-6.631, -17.424, 22.544], [-5.875, -15.087, 22.544], [-5.119, -12.749, 22.544], [-4.363, -10.411, 22.544]]}, "run_times": ["search of a film's placings with PET-MAD (136 atoms): 263 s on 16 vCPUs (AMD EPYC).", "r²SCAN+rVV10 relaxation of a slab (136 atoms): 1,846 s on 60 vCPUs (AMD EPYC).", "r²SCAN+rVV10 relaxation of a slab, 4 runs (56 to 80 atoms): 98 to 907 s each on 16 vCPUs (AMD EPYC, Intel Xeon).", "r²SCAN+rVV10 levels of a slab (136 atoms): 132 s on 60 vCPUs (AMD EPYC)."]}